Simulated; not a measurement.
{"formula": "YVSe2S2", "space_group": "P-1", "property": "spin–orbit splittings at the band edges", "method": {"name": "r²SCAN with spin–orbit coupling", "program": "dft", "known_error": "In our tests on 11 semiconductors with no atom heavier than tellurium, r²SCAN's split-off energies were typically 5% under the measured ones (in Carrier and Wei, arXiv:cond-mat/0403409), while its gaps are usually too narrow, and its spin splittings have had only one test against measurement (Sakano et al., arXiv:1205.3005)."}, "notes": ["The bands, and so the gap, were made self-consistent with spin–orbit coupling, with no atom moved.", "The crystal has an inversion, which with time reversal keeps every level twofold, so no band's spins are split.", "Coordinates of k are in the reciprocal axes of the conventional cell."], "caution": "The crystal's structure or ground state is in some doubt; see the notes after the results.", "values": {"r²SCAN_gap_without_the_coupling_eV": 1.05, "r²SCAN_gap_with_the_coupling_eV": 1.05, "valence_top_at": "near k = (0.33, 0.05, 0.21)", "conduction_bottom_at": "zone-boundary point k = (0, 0, 0.5)", "valence_spin_splitting_meV": 0, "valence_spin_splitting_coefficient_α_eV_Å": 0, "conduction_spin_splitting_meV": 0, "conduction_spin_splitting_coefficient_α_eV_Å": 0}, "structure": {"cell": {"a": 6.579, "b": 6.71, "c": 7.03, "alpha": 87.09, "beta": 90.16, "gamma": 83.24}, "sites": [["Y", "2i", 0.1976, 0.21, 0.0574], ["V", "2i", 0.2922, 0.7566, 0.8043], ["Se", "2i", 0.3952, 0.773, 0.111], ["Se", "2i", 0.4383, 0.256, 0.3887], ["S", "2i", 0.0799, 0.0216, 0.742], ["S", "2i", 0.1003, 0.5186, 0.7749]], "relaxed_in": "r²SCAN+rVV10", "starting_structure": "a calculated one from the Open Quantum Materials Database"}, "ground_state": {"method": "r²SCAN+rVV10", "program": "dft", "energy_above_hull_meV_per_atom": 134, "magnetic_order": "none"}, "notes_on_the_results": {"notes": ["Without the coupling, neither edge is a threefold level that lies clear of the other bands, so no split-off energy is given.", "The remaining notes are on the crystal's structure and ground state.", "At its size, the gap in r²SCAN+rVV10 is typically 20 to 40% too narrow, by our tests, and can be under half the real one."]}, "run_times": {"this_property": ["r²SCAN single point (12 atoms, 36 k-points): 12 s on 4 vCPUs (AMD EPYC).", "r²SCAN single point (12 atoms, 144 k-points): 12 s on 16 vCPUs (AMD EPYC).", "r²SCAN single point with band energies, 2 runs (12 atoms, 36 k-points): 10 s (bands at 45 k-points) and 14 s (bands at 131 k-points) on 16 vCPUs (AMD EPYC).", "r²SCAN single point with band energies (12 atoms, 36 k-points, bands at 15 k-points): 13 s on 4 vCPUs (AMD EPYC).", "r²SCAN+SOC single point with band energies (12 atoms, 36 k-points, with a search for the band edges over many further k-points): 31 s on 16 vCPUs (AMD EPYC).", "Together these used 20 vCPU-minutes."]}}